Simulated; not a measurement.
{"formula": "NaMn2H2Si3BO11", "space_group": "P-1", "property": "surface energy and band edges", "of": {"face": "(0 1 -1)", "termination": "O, with H (out of HO) at 0.15 Å, O at 0.48 Å, H at 0.66 Å, O (out of HO) at 0.88 Å and SiO at 1.39 Å beneath it as cut"}, "method": {"name": "r²SCAN+U (U = 1.7 eV on Mn) on a slab, with HSE06 for the band edges that are marked so", "program": "dft", "known_error": "Magnets with a gap are untested, and on ten faces of other crystals ionisation energies were on average 0.8 eV too low in r²SCAN and 0.4 eV off in HSE06, and up to 1.7 and 1.1 too low. No slab in those tests had a U."}, "notes": ["The slab was started in the crystal's magnetic order, and no other was tried at the face.", "The band edges are the crystal's own, and leave out the face's states in the gap.", "The moments are sizes, for each element's outermost atoms, however deep those lie. Each is within a sphere whose radius is about 0.4 of its atom's shortest bond, so a change in that bond at the face changes the value by that alone.", "The cut isn't flat, but goes round some atoms.", "The cut breaks 8.8 Mn–O (2.17 to 2.27 Å) and 5.9 Na–O (2.37 to 2.58 Å) bonds per nm², besides 2.9 H···O (1.94 Å) hydrogen bonds, for the two new faces together.", "With a U, the d or f electrons at a face may have several states, and no other was sought.", "The slab is bare and stoichiometric. A learned potential (PET-OMat) chose its cut and starting positions, from which r²SCAN+U relaxed it, with its middle held. A reconstruction may have been missed.", "The remaining notes are on the crystal's structure and ground state.", "In our tests on oxides of divalent Mn or Ni, the gap in r²SCAN with a U was mostly too narrow, by up to 1.8 eV.", "r²SCAN+U can choose the wrong magnetic order, or give one to a crystal that really has none."], "caution": "Some of these results are doubtful; see the notes after them.", "structure": {"cell": {"a": 6.846, "b": 7.55, "c": 8.886, "alpha": 100.02, "beta": 103.27, "gamma": 102.75}, "sites": [["Na", "2i", 0.1186, 0.3503, 0.1853], ["Mn", "2i", 0.1314, 0.8766, 0.6113], ["Mn", "2i", 0.3764, 0.1305, 0.4036], ["H", "2i", 0.2938, 0.8643, 0.925], ["H", "2i", 0.4756, 0.212, 0.19], ["Si", "2i", 0.01, 0.7368, 0.2247], ["Si", "2i", 0.2701, 0.4733, 0.6165], ["Si", "2i", 0.455, 0.7414, 0.2134], ["B", "2i", 0.2887, 0.1311, 0.9712], ["O", "2i", 0.0793, 0.9199, 0.369], ["O", "2i", 0.0958, 0.4477, 0.7184], ["O", "2i", 0.1399, 0.2365, 0.9321], ["O", "2i", 0.1847, 0.3155, 0.4505], ["O", "2i", 0.2018, 0.9329, 0.8756], ["O", "2i", 0.2013, 0.6769, 0.1686], ["O", "2i", 0.3326, 0.1358, 0.1432], ["O", "2i", 0.3266, 0.6868, 0.6021], ["O", "2i", 0.4433, 0.0782, 0.6384], ["O", "2i", 0.4783, 0.4371, 0.7302], ["O", "2i", 0.4896, 0.2178, 0.9462]], "relaxed_in": "r²SCAN+U (U = 1.7 eV on Mn)", "starting_structure": "a calculated one from the Materials Project", "slab": {"atoms": 120, "thickness_A": 18.7, "surface_cell": {"a": 6.85, "b": 10.43, "gamma": 107.5}}}, "values": {"surface_energy_J_per_m2": 0.82, "ionisation_energy_eV": 6.71, "electron_affinity_eV": 3.23, "ionisation_energy_hse06_eV": 7.38, "electron_affinity_hse06_eV": 2.85, "gap_at_face_eV": 2.75, "filled_surface_states_above_valence_top_eV": 0.17, "empty_surface_states_below_conduction_bottom_eV": 0.56, "tensile_surface_stress_averaged_over_directions_N_per_m": 0.5, "outer_atoms_move_out_from_slab_middle_A": {"O": -0.03}, "moment_within_spheres_of_topmost_atoms_μB": {"Mn": 4.09}, "their_moment_within_spheres_in_the_crystal_μB": {"Mn": 4.28}}, "ground_state": {"method": "r²SCAN+U", "program": "dft", "energy_above_hull_meV_per_atom": 0, "magnetic_order": "ferromagnetic", "kind_of_order_is_decided_in_this_method": false}, "notes_on_the_results": {"notes": ["The surface stress isn't converged with thickness: a thinner slab gives 0.2 N/m.", "The remaining notes are on the crystal's structure and ground state.", "The magnetic order is undecided, since the lowest states are too close to rank with confidence.", "The gap depends on the order: in r²SCAN+U and on the same k-points, another state, with opposed spins and no net moment, has a gap that is 0.23 eV wider."]}, "run_times": {"this_property": ["The learned potential PET-OMat, first guess at the structure, which DFT may not use (40 atoms): 18 s on 4 vCPUs (Intel Xeon).", "The learned potential PET-OMat, screening and relaxations of candidate slabs, 4 runs: from 3.2 min (at most 96 atoms, 1 face) to 14 min (at most 200 atoms, 7 faces) on 16 vCPUs, summing to 30 min.", "r²SCAN+U relaxation in a fixed cell, 6 runs (spin-polarised, cell with vacuum): from 62 s (80 atoms, 6 k-points, 6 steps) to 2.6 min (80 atoms, 9 k-points, 7 steps) on 16 vCPUs, summing to 8.7 min.", "r²SCAN+U single point, 12 runs (spin-polarised): from 19 s (40 atoms, 24 k-points) to 2.6 min (120 atoms, 9 k-points, cell with vacuum) on 16 vCPUs, summing to 14 min.", "r²SCAN+U single point with band energies, 5 runs (spin-polarised): from 6 s (40 atoms, 18 k-points, bands at 1 k-point) to 5.0 min (120 atoms, 9 k-points, bands at 20 k-points, cell with vacuum) on 16 vCPUs, summing to 14 min.", "HSE06 single point, 4 runs (spin-polarised): from 63 s (40 atoms, 18 k-points) to 4.5 min (80 atoms, 4 k-points, cell with vacuum) on 16 vCPUs, summing to 11 min.", "Together these used 21 vCPU-hours.", "These runs were for 3 cuts of its faces together."]}}